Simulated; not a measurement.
{"formula": "Ba5Ru2O10", "space_group": "P6_3/mmc", "property": "lattice thermal conductivity", "of": {"temperature_K": 300}, "method": {"name": "harmonic phonons by finite displacements in r²SCAN", "program": "Our DFT code for the forces and phonopy 4.13 for the interpolation, with our own scripts for the force constants and sums", "known_error": "In our tests of r²SCAN, 11 of 136 crystals with a measured structure had an imaginary mode, and in 7 crystals whose lowest mode was at 20i to 73i cm⁻¹, VASP's lay within 9 cm⁻¹ of it."}, "notes": ["Its magnetic state has less symmetry than its space group, as has any distortion that comes with it, which can split modes, and where it makes two kinds of one named point, the softer is listed.", "The remaining notes are on the crystal's structure and ground state.", "A real form can lie above another if it is made at high pressure or temperature. DFT can also misrank two forms, as r²SCAN puts rutile above anatase, and hcp Co above bcc.", "r²SCAN can choose the wrong magnetic order, or give one to a crystal that really has none."], "caution": "Some of these results are doubtful; see the notes after them.", "structure": {"cell": {"a": 5.968, "c": 17.892}, "sites": [["Ba", "2c", "1/3", "2/3", 0.25], ["Ba", "4e", 0, 0, 0.1355], ["Ba", "4f", "1/3", "2/3", 0.0156], ["Ru", "4f", "1/3", "2/3", 0.6733], ["O", "2a", 0, 0, 0], ["O", "6h", 0.813, 0.626, 0.25], ["O", "12k", 0.4878, 0.9756, 0.6165]], "relaxed_in": "r²SCAN", "starting_structure": "a measured one from the Crystallography Open Database"}, "values": {"conductivity_W_per_m_K": null}, "ground_state": {"method": "r²SCAN", "program": "our DFT code", "energy_above_hull_meV_per_atom": 9, "magnetic_order": "antiferromagnetic"}, "notes_on_the_results": {"notes": ["No conductivity was calculated, since the Boltzmann equation needs every phonon to be real.", "There are imaginary modes at 6 of the 6 wavevectors that were calculated. The lowest calculated mode is 112i cm⁻¹ at M. It has 84% of its kinetic energy on O and 15% on Ba, and moves the atoms mostly perpendicular to c. O moves furthest. So the crystal would distort at 0 K, unless zero-point motion prevents it. Heat can make such a structure stable, which harmonic phonons can't show.", "The remaining notes are on the crystal's structure and ground state.", "The crystal lies 9 meV per atom above another structure of this formula, one built by analogy with a form of Ba₅Nb₂O₁₀, in space group C222_1.", "Without a U, the gap in r²SCAN of a compound with moments on an open d shell can be several times too narrow.", "The ground state leaves out spin–orbit coupling, which is strong on Ru, and can change or remove the moments, and with them the order and any gap."]}, "run_times": {"this_property": ["Our DFT code, r²SCAN single point, 141 runs (spin-polarised): from 5.0 min (68 atoms, 32 k-points) to 2.3 h (136 atoms, 16 k-points) on 16 vCPUs, summing to 98 h.", "Our DFT code, PBEsol+U single point, 3 runs (68 atoms, spin-polarised): from 95 s to 2.3 min (both of those: 48 k-points) on 16 vCPUs (AMD EPYC), summing to 5.8 min.", "Our DFT code, PBEsol+U relaxation, 2 runs (68 atoms, spin-polarised): 92 s (24 k-points, 2 steps) and 3.6 min (12 k-points, 9 steps) on 16 vCPUs (AMD EPYC).", "Our DFT code, PBEsol+U single point with band energies, 2 runs (68 atoms, 48 k-points, spin-polarised): 1.9 min (bands at 15 k-points) and 6.3 min (bands at 45 k-points) on 16 vCPUs.", "Our DFT code, PBEsol+U DFPT permittivity and Born charges with their ground state (68 atoms, 30 k-points, 48-point k-mesh for the field's response in a reduced basis, spin-polarised): 48 min on 32 vCPUs (Intel Xeon).", "phonopy, phonon spectrum and thermal properties from given force constants (34 atoms): 6 s on 4 vCPUs (AMD EPYC).", "phonopy, phonon density of states from given force constants (34 atoms): 3 s on 4 vCPUs (AMD EPYC).", "Together these used 1606 vCPU-hours."]}}